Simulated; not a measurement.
{"formula": "C12H24Cl2N4NiO18Sr2", "space_group": "P-1", "property": "refractive index and optical absorption", "method": {"name": "r²SCAN+U+rVV10 by independent particles, moved to HSE06's gap, without excitons, local fields, phonons or spin–orbit coupling", "program": "dft", "known_error": "We have no test on magnets, and in our tests on 54 other crystals with direct gaps over 1.2 eV, it missed the refractive index measured below the gap by 3% on average."}, "notes": ["In a magnet one shift for all transitions is crude, and those within an ion's own shell, which colour many such crystals, are missing. Local fields would lower the index and the absorption most for light polarised perpendicular to its layers. In our tests on four layered semiconductors, that index less the one within the layers was 0.2 to 0.6 too high, so a large birefringence may be half the real one, and a small one many times too small or of the wrong sign.", "The onsets share the error of HSE06's gap. In our tests on 44 magnetic insulators of 3d metals, HSE06 missed the measured gap, mostly an edge of absorption, by 0.7 eV on average, and was usually too wide.", "Coordinates of k are in the reciprocal axes of the conventional cell.", "The remaining notes are on the crystal's structure and ground state.", "In our tests on oxides of divalent Mn or Ni, the gap in r²SCAN with a U was mostly too narrow, by up to 1.8 eV.", "r²SCAN+U+rVV10 can choose the wrong magnetic order, or give one to a crystal that really has none."], "caution": "Some of these results are doubtful; see the notes after them.", "values": {"refractive_index_at_long_wavelengths": 1.65, "electronic_permittivity": 2.73, "refractive_index_at_589_nm": 1.68, "refractive_index_at_589_nm_by_polarisation": {"at 31° from b": 1.55, "at 43° from a": 1.71, "at 18° from c": 1.77}, "birefringence_at_long_wavelengths": 0.205, "birefringence_at_589_nm": 0.228, "abbe_number": 31, "onset_of_direct_absorption_at_1_per_μm_eV": 4.29, "onset_above_band_gap_eV": 0.45, "onset_of_direct_absorption_at_10_per_μm_eV": 4.6, "direct_absorption_at_589_nm_per_μm": 0, "efficiency_of_an_ideal_solar_cell_0.5_μm_thick_by_direct_absorption_percent": 0.0}, "structure": {"cell": {"a": 6.395, "b": 7.337, "c": 13.79, "alpha": 96.85, "beta": 95.94, "gamma": 94.73}, "sites": [["Sr", "2i", 0.2699, 0.1514, 0.5903], ["Ni", "1a", 0, 0, 0], ["C", "2i", 0.0044, 0.0102, 0.2071], ["C", "2i", 0.2161, 0.1014, 0.1917], ["C", "2i", 0.344, 0.1746, 0.3756], ["C", "2i", 0.3641, 0.1858, 0.2686], ["C", "2i", 0.4315, 0.1979, 0.0804], ["C", "2i", 0.4282, 0.7101, 0.8423], ["O", "2i", 0.0325, 0.0036, 0.7075], ["O", "2i", 0.1048, 0.7384, 0.9939], ["O", "2i", 0.11, 0.82, 0.5105], ["O", "2i", 0.1223, 0.0421, 0.8709], ["O", "2i", 0.1488, 0.4867, 0.6305], ["O", "2i", 0.2776, 0.3084, 0.4252], ["O", "2i", 0.3689, 0.6482, 0.3931], ["O", "2i", 0.4063, 0.0359, 0.4093], ["O", "2i", 0.4247, 0.2229, 0.775], ["N", "2i", 0.2538, 0.1073, 0.0985], ["N", "2i", 0.4613, 0.7176, 0.7493], ["H", "2i", 0.0243, 0.649, 0.9421], ["H", "2i", 0.0683, 0.7239, 0.5495], ["H", "2i", 0.0947, 0.6852, 0.0557], ["H", "2i", 0.0476, 0.4838, 0.6784], ["H", "2i", 0.2094, 0.7648, 0.468], ["H", "2i", 0.2683, 0.5703, 0.6664], ["H", "2i", 0.3012, 0.6518, 0.327], ["H", "2i", 0.2877, 0.6278, 0.8551], ["H", "2i", 0.338, 0.518, 0.4045], ["H", "2i", 0.3353, 0.1739, 0.8209], ["H", "2i", 0.4599, 0.1991, 0.0044], ["H", "2i", 0.4512, 0.7059, 0.189], ["Cl", "2i", 0.1141, 0.5505, 0.179]], "relaxed_in": "r²SCAN+U+rVV10 (U = 2.4 eV on Ni)", "starting_structure": "a measured one from the Crystallography Open Database"}, "ground_state": {"method": "r²SCAN+U+rVV10", "program": "dft", "energy_above_hull_meV_per_atom": 127, "magnetic_order": "ferromagnetic", "kind_of_order_is_decided_in_this_method": false}, "notes_on_the_results": {"notes": ["Every transition is moved up by 1.20 eV, which makes the least direct gap 3.85 eV, as in HSE06. That is also its band gap, to within 0.02 eV.", "The transition across r²SCAN+U+rVV10's least direct gap, at the zone-boundary point k = (0, 0.5, −0.5), is weak: its Kane energy 2|p|²/m is 0.01 eV, as a mean over polarisations. The first transition at that point whose mean Kane energy is 1 eV or more lies 1.67 eV higher.", "Direct absorption that is under 1 per μm, but can still matter in a thick piece, begins at the least direct gap of 3.85 eV.", "Some polarisation reaches 1 per μm at 3.88 eV, but from 3.97 to 4.27 eV none does, and only at 4.73 eV do they all. The first polarisation lies at 43° from b and the last at 29° from b, 60° apart. In between, the strongest absorption falls back to 0.00 per μm, at 4.18 eV.", "Up to 11 eV, the mean ε₂, smoothed by 0.1 eV, has peaks of 0.77 at 4.7 eV, 1.9 at 5.4 eV, 1.1 at 6.8 eV and 2.2 at 8.1 eV.", "A weaker band lies below the main absorption, and the onset at 1 per μm may be either's.", "The remaining notes are on the crystal's structure and ground state.", "Its volume ends 7% smaller than in the measured structure from which it began. The calculation leaves out thermal and zero-point expansion.", "The magnetic order is undecided, since the lowest states are too close to rank with confidence."]}, "run_times": {"this_property": ["HSE06 single point with band energies (63 atoms, 12 k-points, bands at 6 k-points, spin-polarised): 72 s on 32 vCPUs (Intel Xeon).", "r²SCAN+U+rVV10 single point with independent-particle optics (63 atoms, 72 k-points, 295 bands, k·p interpolation between the k-points, spin-polarised): 10 min on 16 vCPUs (Intel Xeon).", "r²SCAN+U+rVV10 single point with independent-particle optics (63 atoms, 72 k-points, 1 k-point for the optics, 104 empty bands, spin-polarised): 3.0 min on 16 vCPUs (AMD EPYC).", "Together these used 4.2 vCPU-hours."]}}